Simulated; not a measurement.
{"formula": "CuAu3Te2", "space_group": "R-3m", "property": "effective masses", "method": {"name": "r²SCAN+rVV10 without spin–orbit coupling or phonons, as the bare bands' conductivity masses, averaged over each edge's carriers at 300 K", "program": "The DFT code and BoltzTraP2 26.3.1", "known_error": "In our tests against HSE06 with spin–orbit coupling, r²SCAN's mean masses were 8% off for the electrons of 12 semiconductors and 13% off for the holes of nine, which were mostly too light."}, "notes": ["A carrier's mass is the harmonic mean over directions.", "The distance to the next band is the least at one k-point, among the states within 0.1 eV of the edge.", "Spin–orbit coupling on its heavy atoms can change the masses markedly.", "Coordinates of k are in the reciprocal axes of the conventional cell.", "The remaining notes are on the crystal's structure and ground state.", "r²SCAN+rVV10 puts Cu's and Ag's filled d levels too high, so such a compound's gap is typically 0.6 to 1.1 eV too narrow, and can close.", "With spin–orbit coupling a gap in r²SCAN+rVV10 is usually too narrow, so it needn't be nearer the real one than the gap without."], "values": {"electron_mass_mₑ": 0.22, "electron_masses_by_direction_mₑ": {"in the ab plane": 0.31, "along c": 0.14}, "electron_density_of_states_mass_mₑ": 0.69, "effective_density_of_conduction_states_at_300_K_per_cm3": 1.5e+19, "conduction_bottom_at": "Γ", "distance_to_the_next_conduction_band_eV": 0.0, "hole_mass_mₑ": 0.72, "hole_masses_by_direction_mₑ": {"in the ab plane": 0.61, "along c": 1.1}, "hole_density_of_states_mass_mₑ": 3.1, "effective_density_of_valence_states_at_300_K_per_cm3": 1.3e+20, "valence_top_at": "zone-boundary point k = (0.5, 0, 0.5)", "distance_to_the_next_valence_band_eV": 0.0}, "structure": {"cell": {"a": 7.945, "c": 8.833}, "sites": [["Cu", "3a", 0, 0, 0], ["Au", "9d", 0.5, 0, 0.5], ["Te", "6c", 0, 0, 0.3023]], "relaxed_in": "r²SCAN+rVV10", "starting_structure": "a calculated one from the Open Quantum Materials Database"}, "ground_state": {"method": "r²SCAN+rVV10", "program": "dft", "energy_above_hull_meV_per_atom": 88, "magnetic_order": "none"}, "notes_on_the_results": {"notes": ["Two bands meet at the conduction bottom."]}, "run_times": {"this_property": ["r²SCAN+rVV10 single point with band energies (6 atoms, 54 k-points, bands at 58 k-points): 11 s on 4 vCPUs (AMD EPYC).", "r²SCAN+rVV10 single point with band energies, 5 runs (6 atoms, 54 k-points): from 7 s (bands at 320 k-points) to 22 s (bands at 263 k-points) on 16 vCPUs, summing to 65 s.", "BoltzTraP2, band interpolation and Boltzmann transport (6 atoms, 4 bands, 820 irreducible k-points): 41 s on 4 vCPUs (AMD EPYC).", "Together these used 21 vCPU-minutes."]}}